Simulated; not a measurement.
{"formula": "Sr2ZnSn2OS6", "space_group": "P-42_1m", "property": "the band gap in the modified Becke–Johnson potential, a semilocal stand-in for a hybrid", "method": {"name": "the mBJ potential, starting from the crystal as relaxed in r²SCAN", "program": "VASP 6.6.1", "run_in": "mBJ", "in_general": "Tran and Blaha's potential (2009) is made for gaps. It is self-consistent on the ground state's structure and magnetic order, without spin–orbit coupling. In our tests against measured gaps, it erred by 0.2 eV without bias for 29 common s–p semiconductors, where r²SCAN was 0.55 too low. mBJ averaged 0.7 too low for wide-gap insulators, 0.4 for empty d shells and 1.3 for copper(I). Open d shells can be far off. VASP gives the potential and its levels, and our own scripts find the band edges.", "caveats": ["The authors of mBJ fitted its two parameters to the measured band gaps of 23 solids, and this crystal may have been among them."]}, "structure": {"cell": {"a": 9.702, "c": 6.367}, "sites": [["Sr", "4e", 0.1569, 0.6569, 0.4906], ["Zn", "2a", 0, 0, 0], ["Sn", "4e", 0.3669, 0.8669, 0.931], ["O", "2c", 0, 0.5, 0.2094], ["S", "4e", 0.3662, 0.8662, 0.2978], ["S", "8f", 0.0631, 0.1635, 0.2489]], "relaxed_in": "r²SCAN", "starting_structure": "a measured one from the Crystallography Open Database"}, "values": {"band_gap_in_mBJ_in_eV": 3.04, "excess_of_the_least_direct_gap_over_the_band_gap_in_mBJ_in_eV": 0.03}, "notes_on_the_results": {"notes": ["Band gap in mBJ, by VASP, on the structure that r²SCAN gave: 3.04 eV, indirect, from M to Γ. The least direct gap is 3.07 eV, at Γ.", "The potential's strength c, which follows from the cell's mean of |∇ρ|/ρ, is 1.29. Becke and Johnson's own potential has c = 1.", "Band gap in r²SCAN itself, by our DFT code in the ground state: 2.47 eV, indirect, from M to Γ."]}, "run_times": {"this_calculation": ["VASP, mBJ ground state and band-edge search (24 atoms, 16 k-points): 19 min on 16 vCPUs (AMD EPYC)."]}}